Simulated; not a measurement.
{"material": "amorphous Si₅₀Y₂₉La₂₁ oxide", "family": "silicate glasses and oxynitrides", "design": {"base": "Si", "second": "La", "second_percent": 21, "third": "Y", "third_percent": 29, "fourth": null, "fourth_percent": 0, "nitrogen": 0}, "nominal_atomic_percent": {"La": 7.64, "O": 63.64, "Si": 18.18, "Y": 10.55}, "method": "One cell of this glass, which learned potentials quenched from the melt and DFT then relaxed. One cell's values scatter about the glass's. Springs kept the hot anions from pairing. So fast a quench leaves more disorder than a real glass has, and the composition may really crystallise or unmix. VASP then calculated the cells in r²SCAN+rVV10 at one k-point, without spin. A learned potential proposes how the ions follow a strain or a field, and directions in which it slides are pinned. That can leave one cell's modulus a fifth too high. The moduli are Voigt's averages, an upper bound. Neighbours are counted within 1.32 times the cation's usual distance to its three nearest anions, and their means are over the cations. The mean bond length averages each kind of bond's median. The formation energy is from the elements' crystals and molecules, with no correction. The electrons' responses are plain r²SCAN's. The spectrum is of independent electrons on a finer mesh, with the empty bands raised by HSE06's shift. Tauc's line is fitted where α is 30,000 to 200,000 per cm, and no gap is given where it ends well below the cells' lowest transitions. The index is at 633 nm, from ε∞ in a finite field, with that spectrum's dispersion.", "check_against_measurements": {"summary": "Against measurements on dense films and bulk glasses of oxides and oxynitrides, this method's mean error, and its root-mean-square error in a change, were: density 1% low and 5% (45 cases); Young's modulus 18% low and 21% (29 cases); index 1% high and 3% (34 cases); dielectric constant κ 3% low and 37% (76 cases); Tauc gap 13% low and 23% (31 cases, and 1 with no value). Over amorphous materials of all sorts, they were 1% high and 2% for 50 bond lengths, and 1% high and 13% for 53 coordination numbers. No formation energy or thermal conductivity was compared.", "properties": {"density": {"bar": "met", "least_change_taken_as_resolved": "12%"}, "Young's modulus": {"bar": "missed, with an error in a change of 21% (23% among films), against a bar of 11% and 64% for predicting no change", "least_change_taken_as_resolved": "26%"}, "refractive index": {"bar": "missed, with an error in a change of 4.1% among films, against a bar of 3.5% and 19% for predicting no change", "least_change_taken_as_resolved": "7%"}, "dielectric constant κ": {"bar": "missed, with an error in a change of 37% (45% among films), against a bar of 15% and 90% for predicting no change", "least_change_taken_as_resolved": "45%"}, "Tauc gap": {"bar": "missed, with an error in a change of 23%, against a bar of 9% and 39% for predicting no change", "least_change_taken_as_resolved": "26%"}, "mean bond length": {"bar": "missed, with an error in a change of 2.7% among films, against a bar of 2% and 22% for predicting no change", "least_change_taken_as_resolved": "4%"}, "mean coordination number": {"bar": "missed, with an error in a change of 13% (15% among films), against a bar of 10% and 69% for predicting no change", "least_change_taken_as_resolved": "17%"}}}, "atoms_in_the_cell": {"La": 7, "O": 63, "Si": 18, "Y": 11}, "density_g_per_cm3": 4.143, "youngs_modulus_gpa": 86.455, "mean_coordination": 5.417, "mean_bond_length_angstrom": 2.119, "formation_energy_ev_per_atom": -3.458, "bulk_modulus_gpa": 83.142, "shear_modulus_gpa": 32.583, "failures": [], "structure_from_the_learned_potential": {"cubic_cell_side_angstrom": 11.185, "positions_angstrom": {"La": [[9.231, 9.947, 3.102], [6.018, 2.258, 10.008], [8.344, 8.387, 6.931], [1.668, 8.433, 1.625], [2.197, 2.474, 8.956], [5.633, 10.477, 0.877], [4.903, 5.909, 5.235]], "O": [[2.186, 0.168, 1.223], [8.129, 5.94, 9.238], [10.375, 8.164, 1.633], [7.857, 8.065, 4.466], [0.211, 3.949, 2.533], [8.325, 10.029, 8.656], [3.772, 0.875, 10.342], [4.135, 5.281, 7.408], [5.603, 7.26, 3.343], [5.672, 6.235, 9.716], [3.333, 6.786, 1.929], [6.176, 0.447, 8.075], [2.842, 4.822, 4.303], [8.623, 2.767, 10.228], [2.134, 4.222, 10.743], [9.374, 4.867, 0.357], [2.162, 6.903, 5.847], [6.232, 2.877, 3.401], [7.078, 3.792, 0.901], [4.417, 2.762, 8.387], [6.619, 6.761, 7.18], [10.153, 0.819, 7.413], [4.149, 9.205, 2.516], [8.16, 6.341, 2.366], [9.306, 2.501, 1.69], [9.687, 10.401, 0.497], [0.466, 4.932, 5.541], [7.007, 10.244, 2.72], [7.456, 1.405, 6.022], [0.608, 9.689, 3.417], [1.247, 0.313, 9.917], [10.303, 6.761, 6.973], [5.286, 3.477, 5.927], [9.537, 6.053, 4.48], [1.01, 6.553, 3.46], [7.113, 5.387, 4.684], [9.808, 2.604, 4.269], [3.007, 9.527, 10.872], [2.768, 8.406, 7.867], [4.69, 4.263, 1.666], [2.245, 9.52, 5.535], [6.484, 4.232, 8.155], [9.374, 4.274, 6.565], [4.997, 0.452, 5.484], [0.175, 5.708, 9.462], [8.324, 8.146, 11.171], [2.188, 2.361, 6.398], [5.451, 7.817, 0.698], [7.043, 0.249, 10.448], [6.779, 9.971, 6.19], [10.941, 9.591, 7.609], [0.476, 0.191, 5.524], [0.122, 3.091, 8.325], [2.439, 0.341, 3.853], [2.289, 6.897, 9.999], [0.292, 1.321, 2.63], [9.487, 10.026, 5.474], [4.453, 8.192, 5.747], [0.958, 6.102, 0.847], [2.757, 2.469, 2.677], [5.558, 1.725, 1.112], [5.795, 9.385, 9.482], [10.835, 8.696, 10.176]], "Si": [[4.977, 3.938, 7.466], [1.913, 1.134, 2.485], [2.57, 11.095, 10.792], [8.655, 3.426, 0.523], [6.856, 10.521, 9.115], [1.4, 5.649, 10.531], [1.627, 5.813, 4.736], [4.659, 7.679, 2.11], [7.962, 6.53, 3.949], [5.805, 3.136, 1.884], [6.342, 0.34, 6.414], [10.51, 2.639, 2.808], [1.418, 10.452, 4.554], [2.958, 8.292, 6.279], [10.498, 10.714, 6.509], [9.753, 8.794, 0.229], [10.161, 5.547, 5.925], [6.686, 5.86, 8.502]], "Y": [[4.205, 7.918, 9.639], [10.394, 5.912, 2.18], [7.233, 6.383, 0.247], [0.676, 7.689, 8.471], [5.743, 9.392, 4.333], [10.288, 10.919, 9.495], [7.637, 3.21, 5.011], [2.559, 4.622, 1.947], [3.714, 2.185, 4.905], [0.022, 2.534, 6.246], [9.7, 4.373, 8.998]]}}, "structure_relaxed_by_dft": {"cubic_cell_side_angstrom": 11.155, "positions_angstrom": {"La": [[9.204, 9.934, 3.089], [6.014, 2.242, 9.989], [8.326, 8.357, 6.913], [1.662, 8.401, 1.597], [2.192, 2.451, 8.916], [5.584, 10.446, 0.879], [4.873, 5.901, 5.222]], "O": [[2.188, 0.154, 1.214], [8.123, 5.95, 9.201], [10.341, 8.14, 1.632], [7.825, 8.046, 4.464], [0.221, 3.941, 2.53], [8.307, 9.999, 8.629], [3.784, 0.853, 10.313], [4.113, 5.267, 7.404], [5.604, 7.228, 3.334], [5.659, 6.187, 9.705], [3.321, 6.764, 1.935], [6.154, 0.449, 8.071], [2.84, 4.809, 4.288], [8.605, 2.741, 10.188], [2.116, 4.19, 10.698], [9.357, 4.851, 0.349], [2.17, 6.881, 5.839], [6.213, 2.868, 3.402], [7.058, 3.773, 0.885], [4.417, 2.746, 8.372], [6.584, 6.752, 7.162], [10.12, 0.831, 7.403], [4.137, 9.178, 2.527], [8.125, 6.316, 2.351], [9.282, 2.496, 1.688], [9.662, 10.39, 0.504], [0.462, 4.918, 5.52], [6.977, 10.231, 2.715], [7.447, 1.407, 6.029], [0.613, 9.666, 3.393], [1.245, 0.301, 9.884], [10.276, 6.757, 6.944], [5.275, 3.471, 5.91], [9.5, 6.029, 4.456], [0.998, 6.55, 3.453], [7.077, 5.373, 4.685], [9.784, 2.602, 4.266], [3.01, 9.483, 10.845], [2.766, 8.396, 7.861], [4.688, 4.277, 1.665], [2.234, 9.496, 5.527], [6.481, 4.218, 8.125], [9.339, 4.269, 6.55], [4.984, 0.46, 5.47], [0.164, 5.699, 9.426], [8.301, 8.134, 11.126], [2.181, 2.367, 6.361], [5.437, 7.798, 0.696], [7.026, 0.231, 10.437], [6.757, 9.945, 6.189], [10.901, 9.569, 7.593], [0.47, 0.197, 5.504], [0.129, 3.089, 8.303], [2.445, 0.337, 3.84], [2.286, 6.872, 9.978], [0.293, 1.312, 2.618], [9.447, 10.018, 5.456], [4.451, 8.175, 5.738], [0.953, 6.076, 0.844], [2.763, 2.462, 2.651], [5.523, 1.726, 1.109], [5.778, 9.335, 9.445], [10.827, 8.688, 10.163]], "Si": [[4.967, 3.926, 7.449], [1.915, 1.125, 2.473], [2.571, 11.05, 10.753], [8.637, 3.409, 0.511], [6.836, 10.48, 9.098], [1.388, 5.626, 10.494], [1.623, 5.803, 4.723], [4.649, 7.652, 2.11], [7.919, 6.513, 3.934], [5.79, 3.134, 1.883], [6.322, 0.344, 6.411], [10.486, 2.633, 2.805], [1.416, 10.426, 4.541], [2.955, 8.275, 6.273], [10.462, 10.697, 6.495], [9.73, 8.78, 0.23], [10.129, 5.538, 5.901], [6.675, 5.845, 8.481]], "Y": [[4.2, 7.866, 9.604], [10.363, 5.903, 2.172], [7.215, 6.373, 0.252], [0.676, 7.681, 8.448], [5.737, 9.372, 4.33], [10.247, 10.921, 9.478], [7.617, 3.208, 5.021], [2.554, 4.605, 1.931], [3.713, 2.193, 4.876], [0.019, 2.532, 6.229], [9.668, 4.36, 8.961]]}}, "run_times": ["melt and quench on the learned potential PET-MAD-S 1.6 (with VASP's single points, to correct its pressure), 6 runs (99 atoms): 7,115 to 8,334 s each on 4 vCPUs (AMD EPYC).", "r²SCAN+rVV10 relaxation in VASP, 6 runs (99 atoms): 379 to 890 s each on 16 vCPUs (AMD EPYC).", "r²SCAN response to a field in VASP, 4 runs (99 atoms): 1,844 to 4,020 s each on 16 vCPUs (AMD EPYC).", "r²SCAN+rVV10 force constants in VASP, 4 runs (99 atoms): 595 to 1,409 s each on 16 vCPUs (AMD EPYC, Intel Xeon).", "r²SCAN+rVV10 elastic constants in VASP, 6 runs (99 atoms): 878 to 1,375 s each on 16 vCPUs (AMD EPYC).", "HSE06 levels in VASP, 4 runs (99 atoms): 211 to 969 s each on 16 vCPUs (AMD EPYC, Intel Xeon).", "r²SCAN optical spectrum in VASP, 4 runs (99 atoms): 679 to 1,236 s each on 16 vCPUs (AMD EPYC, Intel Xeon).", "r²SCAN response to a field in VASP (again, by damped steps, as the Born charges had missed their sum rule) (99 atoms): 2,963 s on 16 vCPUs (AMD EPYC)."]}